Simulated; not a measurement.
{"formula": "Rb2LiCoH6", "space_group": "P-3m1", "property": "Bader charges", "method": {"name": "r²SCAN, with Bader's analysis of the density", "program": "our DFT code", "known_error": "In our tests on over 100 crystals, our DFT code's and VASP's mean charges of an element differed by 0.01 e in the median, and by about 0.3 e at most, in perchlorates, where our DFT code's match a calculation with all the electrons."}, "notes": ["A Bader charge is not an oxidation state: in a salt it's usually smaller, and in an alloy it also counts how the atoms share the space.", "Our own script averages the atoms' charges, and gives any maximum of the density on a bond between two like atoms of a non-metal or metalloid to those atoms.", "The remaining notes are on the crystal's structure and ground state.", "The gap in r²SCAN is typically 20 to 30% too narrow, by our tests."], "values": {"mean_charges_e": {"Rb": 0.81, "Li": 0.87, "Co": 0.42, "H": -0.48}, "mean_basin_volumes_Å3": {"Rb": 28.8, "Li": 3.4, "Co": 11.5, "H": 11.1}}, "structure": {"cell": {"a": 5.834, "c": 4.711}, "sites": [["Rb", "2d", "1/3", "2/3", 0.2555], ["Li", "1a", 0, 0, 0], ["Co", "1b", 0, 0, 0.5], ["H", "6i", 0.1261, 0.8739, 0.6907]], "relaxed_in": "r²SCAN", "starting_structure": "a calculated one, made by putting other elements into a structure from the Materials Project or the Crystallography Open Database and relaxing it with the learned potential PET-OMat"}, "ground_state": {"method": "r²SCAN", "program": "our DFT code", "energy_above_hull_meV_per_atom": 0, "magnetic_order": "none"}, "run_times": {"this_property": ["Our DFT code, r²SCAN single point with Bader charges (10 atoms, 384 k-points): 12 s on 4 vCPUs (Intel Xeon)."]}}